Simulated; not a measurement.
{"material": "amorphous Sc₀.₉B₀.₁O₁.₅ on GaSb", "family": "amorphous insulators on silicon, germanium and other cubic channels", "design": {"channel": "GaSb", "host": "Sc", "guest": "B", "share": 0.1, "nitrogen": 0}, "what": "one periodic stack of amorphous Sc₀.₉B₀.₁O₁.₅ and GaSb(001), with two interfaces", "formula": "Ga48Sc59B7O111Sb40", "method": "A stack is periodic, with two abrupt interfaces on GaSb(001), and has no native oxide, interlayer, hydrogen or fixed charge. Both of the channel's faces end in Ga. The insulator has just enough extra anions to take the electrons of the faces' cut bonds. The insulator was melted and quenched between the faces by the learned potential PET-MAD, with every mass set to 25 u, under restraints that keep the channel whole, its back bonds free of anions, the anions apart and the film unpolarised. Then r²SCAN relaxed it for up to about eight steps at one k-point, with the channel's inner planes held, and lined up the two sides by the potentials at their atoms. The insulator's edges are medians over 6 cells of the glass alone, which PET-MAD quenched and r²SCAN relaxed. They are from PBE0 with 1/ε∞ of exact exchange, in one snapshot of PET-MAD's zero-point and 300 K vibrations. The channel's edges are HSE06's at r²SCAN's lattice, with the valence edge raised as spin–orbit coupling raises r²SCAN's. The code is our DFT code, but for the channel's lattice and spin–orbit shift and the glass's ε∞, which are VASP's.", "check_against_measurements": {"summary": "This method failed its check, against internal photoemission from one group on 12 channels and photoemission from seven groups on silicon. Between channels, a change in the insulator's conduction edge over the channel's valence edge was 0.68 eV off (root mean square), where 0.5 was allowed and predicting no change gives 0.70. A change of insulator was 0.69 eV off for electrons, against 0.64, and 0.87 for holes, against 0.92. Without silica, both were about twice as far off as predicting no change. Against internal photoemission, the conduction edges of insulators other than silica lay 0.5 eV too low on silicon, on average, and 0.5 eV too high on germanium. Barriers for holes were 0.7 eV too high on average, and Al₂O₃'s and HfO₂'s on silicon 0.9 to 2.3 eV too high. Nine of the alloy channels weren't compared, SiGe among them. The channel's gap, which the barrier for electrons subtracts, is unchecked, as are the density, the permittivity and the bonds.", "properties": {}}, "caveats": ["The potential feels no long-range field, and it sets where the ions near the interface end up, and so the interface's dipole. Melting eight pairs again in r²SCAN moved their mean barriers by up to 0.7 eV, and the standard errors leave that out.", "A stack has a gap if r²SCAN gives it over 0.3 eV at its one k-point. The others are averaged in, and the mean is unsound if they are the majority.", "By our own rule, a cell is partly crystallised if its cations' strongest Bragg peak is over half a perfect crystal's. Glassy ones have 0.15 to 0.4 of it, and some lie between.", "The hybrid's gaps of these glasses can miss those of real films by about 2 eV either way. Silica's is 9.9 eV against a measured 8.9 (Afanas'ev and Stesmans, 2000)."], "this_stack": {"electron_barrier_ev": 1.877, "hole_barrier_ev": 3.656, "r2scan_gap_at_one_k_point_ev": 1.143}, "mean_of_all_stacks": {"electron_barrier_ev": 2.213, "hole_barrier_ev": 3.32, "percent_with_a_gap": 100.0}, "partly_crystallised": false, "strongest_bragg_peak_of_the_cations": 0.14, "mean_atom_of_the_channel_faces": {"bonds_to_insulator_anions": 2.0, "bonds_to_insulator_cations": 0.125, "bonds_along_the_face": 0.0, "share_with_under_four_bonds": 0.062}, "largest_force_left_ev_angstrom": 0.056, "quench_ps": 13.8, "structure_from_learned_potential": {"lattice_angstrom": [[12.272, 0.0, 0.0], [0.0, 12.272, 0.0], [0.0, 0.0, 33.973]], "sites_fractional": [["Ga", 0.0502, 0.0267, 0.4466], ["Ga", 0.2323, 0.245, 0.4513], ["Ga", 0.9652, 0.5547, 0.4638], ["Ga", 0.3049, 0.7625, 0.4451], ["Ga", 0.4801, 0.9899, 0.4537], ["Ga", 0.8092, 0.2341, 0.4566], ["Ga", 0.5602, 0.4944, 0.4627], ["Ga", 0.7158, 0.732, 0.449], ["Sb", 0.1129, 0.396, 0.4133], ["Sb", 0.3748, 0.1327, 0.409], ["Sb", 0.1452, 0.8696, 0.404], ["Sb", 0.3949, 0.5988, 0.4095], ["Sb", 0.6532, 0.3586, 0.4127], ["Sb", 0.8975, 0.1167, 0.4021], ["Sb", 0.6252, 0.8888, 0.4079], ["Sb", 0.8595, 0.6292, 0.4034], ["Ga", 0.011, 0.2618, 0.3625], ["Ga", 0.2565, 0.006, 0.3601], ["Ga", 0.0011, 0.7512, 0.3619], ["Ga", 0.248, 0.501, 0.3642], ["Ga", 0.5069, 0.2551, 0.3642], ["Ga", 0.7534, 0.0018, 0.3614], ["Ga", 0.5008, 0.7485, 0.3643], ["Ga", 0.744, 0.4943, 0.3609], ["Sb", 0.125, 0.125, 0.3161], ["Sb", 0.375, 0.375, 0.3161], ["Sb", 0.125, 0.625, 0.3161], ["Sb", 0.375, 0.875, 0.3161], ["Sb", 0.625, 0.125, 0.3161], ["Sb", 0.875, 0.375, 0.3161], ["Sb", 0.625, 0.625, 0.3161], ["Sb", 0.875, 0.875, 0.3161], ["Ga", 0.0, 0.0, 0.2709], ["Ga", 0.25, 0.25, 0.2709], ["Ga", 0.0, 0.5, 0.2709], ["Ga", 0.25, 0.75, 0.2709], ["Ga", 0.5, 0.0, 0.2709], ["Ga", 0.75, 0.25, 0.2709], ["Ga", 0.5, 0.5, 0.2709], ["Ga", 0.75, 0.75, 0.2709], ["Sb", 0.125, 0.375, 0.2258], ["Sb", 0.375, 0.125, 0.2258], ["Sb", 0.125, 0.875, 0.2258], ["Sb", 0.375, 0.625, 0.2258], ["Sb", 0.625, 0.375, 0.2258], ["Sb", 0.875, 0.125, 0.2258], ["Sb", 0.625, 0.875, 0.2258], ["Sb", 0.875, 0.625, 0.2258], ["Ga", 0.0, 0.25, 0.1806], ["Ga", 0.25, 0.0, 0.1806], ["Ga", 0.0, 0.75, 0.1806], ["Ga", 0.25, 0.5, 0.1806], ["Ga", 0.5, 0.25, 0.1806], ["Ga", 0.75, 0.0, 0.1806], ["Ga", 0.5, 0.75, 0.1806], ["Ga", 0.75, 0.5, 0.1806], ["Sb", 0.125, 0.125, 0.1355], ["Sb", 0.375, 0.375, 0.1355], ["Sb", 0.125, 0.625, 0.1355], ["Sb", 0.375, 0.875, 0.1355], ["Sb", 0.625, 0.125, 0.1355], ["Sb", 0.875, 0.375, 0.1355], ["Sb", 0.625, 0.625, 0.1355], ["Sb", 0.875, 0.875, 0.1355], ["Ga", 0.9984, 0.0039, 0.0909], ["Ga", 0.2482, 0.2484, 0.088], ["Ga", 0.0004, 0.504, 0.0877], ["Ga", 0.2476, 0.748, 0.0909], ["Ga", 0.4957, 0.0092, 0.0885], ["Ga", 0.7469, 0.2504, 0.0874], ["Ga", 0.5056, 0.4975, 0.0899], ["Ga", 0.7516, 0.7469, 0.0884], ["Sb", 0.1218, 0.3729, 0.0425], ["Sb", 0.3703, 0.1298, 0.0382], ["Sb", 0.1166, 0.8721, 0.0473], ["Sb", 0.3774, 0.6233, 0.0477], ["Sb", 0.6256, 0.3802, 0.0393], ["Sb", 0.8814, 0.129, 0.0436], ["Sb", 0.6319, 0.8871, 0.0468], ["Sb", 0.8775, 0.6278, 0.0384], ["Ga", 0.9765, 0.2721, 0.9937], ["Ga", 0.2593, 0.9642, 0.0009], ["Ga", 0.9739, 0.7884, 0.9946], ["Ga", 0.2786, 0.4734, 0.0032], ["Ga", 0.4761, 0.2841, 0.9922], ["Ga", 0.7769, 0.9875, 0.999], ["Ga", 0.4804, 0.7798, 0.0099], ["Ga", 0.7862, 0.472, 0.9929], ["Sc", 0.1035, 0.423, 0.6985], ["O", 0.9606, 0.0861, 0.7963], ["O", 0.5303, 0.229, 0.9446], ["O", 0.8461, 0.5083, 0.8795], ["Sc", 0.1476, 0.1178, 0.9268], ["O", 0.7318, 0.3019, 0.8873], ["O", 0.9032, 0.2922, 0.4957], ["O", 0.83, 0.8231, 0.5834], ["O", 0.7571, 0.9611, 0.7386], ["O", 0.9621, 0.5449, 0.935], ["O", 0.4693, 0.4132, 0.6806], ["O", 0.8914, 0.3723, 0.604], ["Sc", 0.8134, 0.988, 0.6042], ["O", 0.6055, 0.3771, 0.8283], ["O", 0.8078, 0.7219, 0.7172], ["O", 0.6614, 0.7803, 0.7825], ["O", 0.7183, 0.1398, 0.4804], ["Sc", 0.7428, 0.7263, 0.6176], ["Sc", 0.8782, 0.4015, 0.5411], ["O", 0.1823, 0.9772, 0.9534], ["O", 0.4143, 0.8566, 0.4617], ["Sc", 0.1136, 0.6061, 0.93], ["B", 0.4653, 0.0989, 0.535], ["B", 0.0714, 0.7982, 0.5771], ["O", 0.7604, 0.7555, 0.896], ["O", 0.9569, 0.8879, 0.8964], ["O", 0.6836, 0.0733, 0.5905], ["Sc", 0.8855, 0.4721, 0.6534], ["Sc", 0.858, 0.7083, 0.5392], ["O", 0.5546, 0.1639, 0.5393], ["Sc", 0.2992, 0.7009, 0.6836], ["O", 0.2445, 0.5487, 0.8874], ["Sc", 0.8195, 0.7798, 0.7776], ["B", 0.8633, 0.5281, 0.9191], ["Sc", 0.7291, 0.1463, 0.5361], ["O", 0.8165, 0.4491, 0.7882], ["Sc", 0.6759, 0.1814, 0.9225], ["O", 0.4336, 0.9667, 0.8879], ["O", 0.3623, 0.6153, 0.6341], ["Sc", 0.2985, 0.8637, 0.7692], ["O", 0.9825, 0.9731, 0.6808], ["O", 0.7507, 0.24, 0.7798], ["Sc", 0.3687, 0.8349, 0.8509], ["O", 0.2971, 0.7141, 0.8157], ["B", 0.8222, 0.657, 0.6857], ["Sc", 0.6918, 0.234, 0.8341], ["Sc", 0.0737, 0.2697, 0.5105], ["Sc", 0.3621, 0.6076, 0.7776], ["O", 0.3536, 0.7218, 0.7375], ["O", 0.0889, 0.9096, 0.5816], ["O", 0.5405, 0.5262, 0.9134], ["O", 0.3791, 0.1684, 0.6804], ["O", 0.6028, 0.2729, 0.6197], ["Sc", 0.2425, 0.0964, 0.8429], ["O", 0.0487, 0.2083, 0.9541], ["O", 0.1769, 0.5797, 0.694], ["O", 0.1107, 0.0356, 0.8761], ["O", 0.663, 0.9289, 0.8679], ["Sc", 0.6317, 0.77, 0.8414], ["O", 0.2877, 0.9514, 0.8201], ["Sc", 0.4242, 0.8497, 0.9288], ["O", 0.386, 0.1181, 0.5636], ["Sc", 0.4367, 0.3911, 0.8172], ["O", 0.0828, 0.348, 0.7551], ["O", 0.4948, 0.7308, 0.5463], ["Sc", 0.817, 0.0975, 0.7681], ["Sc", 0.1596, 0.3747, 0.8033], ["O", 0.0391, 0.9529, 0.4943], ["O", 0.2285, 0.0186, 0.6522], ["O", 0.0723, 0.6963, 0.8785], ["O", 0.1123, 0.154, 0.4653], ["O", 0.6999, 0.0427, 0.8128], ["O", 0.8196, 0.0441, 0.8702], ["O", 0.7466, 0.588, 0.6674], ["O", 0.0578, 0.2666, 0.6588], ["O", 0.4296, 0.267, 0.773], ["O", 0.8899, 0.5457, 0.5114], ["O", 0.7359, 0.3051, 0.557], ["O", 0.6676, 0.4439, 0.732], ["Sc", 0.5992, 0.9315, 0.764], ["Sc", 0.9709, 0.9952, 0.8462], ["O", 0.728, 0.0407, 0.95], ["O", 0.3789, 0.3889, 0.9721], ["Sc", 0.3972, 0.2987, 0.7123], ["O", 0.0198, 0.7573, 0.5446], ["O", 0.8554, 0.3473, 0.9794], ["O", 0.3719, 0.8317, 0.6534], ["O", 0.2788, 0.1683, 0.8975], ["O", 0.7662, 0.3556, 0.6687], ["Sc", 0.2979, 0.2594, 0.5605], ["O", 0.2478, 0.3347, 0.6985], ["O", 0.8879, 0.6717, 0.8133], ["Sc", 0.3738, 0.4868, 0.9189], ["O", 0.5089, 0.0845, 0.7823], ["O", 0.0327, 0.8561, 0.8185], ["Sc", 0.0998, 0.795, 0.4942], ["B", 0.0407, 0.8586, 0.7782], ["O", 0.5125, 0.0128, 0.6397], ["Sc", 0.9177, 0.7574, 0.863], ["O", 0.3783, 0.8776, 0.986], ["Sc", 0.027, 0.0315, 0.5463], ["O", 0.0462, 0.6767, 0.4657], ["Sc", 0.6554, 0.5017, 0.7893], ["O", 0.7468, 0.7515, 0.5018], ["O", 0.0971, 0.1733, 0.5556], ["B", 0.4475, 0.1695, 0.7934], ["Sc", 0.3912, 0.8404, 0.5233], ["O", 0.4917, 0.5222, 0.7866], ["O", 0.5092, 0.7526, 0.8831], ["O", 0.5884, 0.765, 0.627], ["O", 0.1187, 0.1189, 0.7133], ["Sc", 0.861, 0.887, 0.7009], ["O", 0.4051, 0.3705, 0.8763], ["O", 0.2436, 0.5508, 0.9596], ["O", 0.9048, 0.1959, 0.7287], ["Sc", 0.9673, 0.1403, 0.6784], ["Sc", 0.1793, 0.6157, 0.8436], ["O", 0.2271, 0.2935, 0.6116], ["O", 0.5844, 0.155, 0.8739], ["O", 0.4574, 0.0101, 0.5099], ["Sc", 0.431, 0.2177, 0.8934], ["Sc", 0.0795, 0.6514, 0.6538], ["O", 0.9514, 0.8549, 0.7536], ["O", 0.5662, 0.4898, 0.6142], ["O", 0.5242, 0.9218, 0.7138], ["O", 0.3314, 0.8474, 0.5773], ["O", 0.297, 0.9664, 0.7269], ["Sc", 0.9117, 0.5174, 0.8254], ["Sc", 0.5792, 0.3822, 0.5686], ["Sc", 0.059, 0.1847, 0.7619], ["O", 0.8554, 0.1276, 0.6363], ["O", 0.2577, 0.7674, 0.4987], ["Sc", 0.125, 0.8596, 0.9132], ["O", 0.0526, 0.4869, 0.6394], ["O", 0.7415, 0.6274, 0.5701], ["O", 0.2444, 0.2892, 0.5045], ["O", 0.8724, 0.058, 0.5538], ["O", 0.2892, 0.4723, 0.8009], ["O", 0.661, 0.5941, 0.8428], ["O", 0.4994, 0.8741, 0.8134], ["Sc", 0.6172, 0.6707, 0.9195], ["Sc", 0.5365, 0.1356, 0.6035], ["Sc", 0.7691, 0.2588, 0.6187], ["O", 0.9138, 0.6667, 0.661], ["Sc", 0.6209, 0.645, 0.5269], ["O", 0.4035, 0.1669, 0.8319], ["Sc", 0.596, 0.8946, 0.6626], ["O", 0.2808, 0.8085, 0.9021], ["Sc", 0.2161, 0.1992, 0.6639], ["Sc", 0.2259, 0.8768, 0.6214], ["O", 0.8627, 0.8784, 0.974], ["Sc", 0.0659, 0.347, 0.605], ["Sc", 0.6314, 0.4491, 0.6735], ["O", 0.0717, 0.4944, 0.8269], ["Sc", 0.8125, 0.3576, 0.7367], ["O", 0.0759, 0.7539, 0.9556], ["Sc", 0.6707, 0.4604, 0.8807], ["Sc", 0.4372, 0.742, 0.606], ["O", 0.1646, 0.7981, 0.6737], ["O", 0.7591, 0.885, 0.6538], ["O", 0.6048, 0.638, 0.4657], ["O", 0.8212, 0.8856, 0.8285], ["Sc", 0.1417, 0.953, 0.703], ["O", 0.0415, 0.3909, 0.5479], ["O", 0.4173, 0.3631, 0.5763], ["O", 0.5383, 0.75, 0.9604], ["O", 0.9356, 0.4467, 0.7071], ["B", 0.7505, 0.9772, 0.8439], ["Sc", 0.4118, 0.4595, 0.6271], ["O", 0.1203, 0.7319, 0.6037], ["Sc", 0.7979, 0.9162, 0.9151], ["O", 0.1662, 0.2094, 0.8099], ["Sc", 0.5313, 0.0183, 0.8443], ["Sc", 0.3878, 0.0008, 0.6807], ["O", 0.1381, 0.8676, 0.759], ["O", 0.762, 0.5309, 0.9399], ["O", 0.5756, 0.4825, 0.5181]]}, "structure_after_r2scan": {"lattice_angstrom": [[12.272, 0.0, 0.0], [0.0, 12.272, 0.0], [0.0, 0.0, 33.973]], "sites_fractional": [["Ga", 0.0468, 0.017, 0.4458], ["Ga", 0.2283, 0.2402, 0.4507], ["Ga", 0.9654, 0.5418, 0.4634], ["Ga", 0.3014, 0.761, 0.4449], ["Ga", 0.4805, 0.9855, 0.4521], ["Ga", 0.8027, 0.2223, 0.4563], ["Ga", 0.5512, 0.4861, 0.4614], ["Ga", 0.7118, 0.7244, 0.4495], ["Sb", 0.1114, 0.3933, 0.4137], ["Sb", 0.3748, 0.1313, 0.4091], ["Sb", 0.1453, 0.8656, 0.403], ["Sb", 0.393, 0.5965, 0.4101], ["Sb", 0.6524, 0.3534, 0.4128], ["Sb", 0.8969, 0.1121, 0.4016], ["Sb", 0.626, 0.8838, 0.4083], ["Sb", 0.8578, 0.6254, 0.4045], ["Ga", 0.0091, 0.2599, 0.3625], ["Ga", 0.2564, 0.0059, 0.3601], ["Ga", 0.9983, 0.7478, 0.3622], ["Ga", 0.2469, 0.5, 0.364], ["Ga", 0.5065, 0.2539, 0.3638], ["Ga", 0.7519, 0.0, 0.3611], ["Ga", 0.5003, 0.7466, 0.3643], ["Ga", 0.7429, 0.4923, 0.3611], ["Sb", 0.125, 0.125, 0.3161], ["Sb", 0.375, 0.375, 0.3161], ["Sb", 0.125, 0.625, 0.3161], ["Sb", 0.375, 0.875, 0.3161], ["Sb", 0.625, 0.125, 0.3161], ["Sb", 0.875, 0.375, 0.3161], ["Sb", 0.625, 0.625, 0.3161], ["Sb", 0.875, 0.875, 0.3161], ["Ga", 0.0, 0.0, 0.2709], ["Ga", 0.25, 0.25, 0.2709], ["Ga", 0.0, 0.5, 0.2709], ["Ga", 0.25, 0.75, 0.2709], ["Ga", 0.5, 0.0, 0.2709], ["Ga", 0.75, 0.25, 0.2709], ["Ga", 0.5, 0.5, 0.2709], ["Ga", 0.75, 0.75, 0.2709], ["Sb", 0.125, 0.375, 0.2258], ["Sb", 0.375, 0.125, 0.2258], ["Sb", 0.125, 0.875, 0.2258], ["Sb", 0.375, 0.625, 0.2258], ["Sb", 0.625, 0.375, 0.2258], ["Sb", 0.875, 0.125, 0.2258], ["Sb", 0.625, 0.875, 0.2258], ["Sb", 0.875, 0.625, 0.2258], ["Ga", 0.0, 0.25, 0.1806], ["Ga", 0.25, 0.0, 0.1806], ["Ga", 0.0, 0.75, 0.1806], ["Ga", 0.25, 0.5, 0.1806], ["Ga", 0.5, 0.25, 0.1806], ["Ga", 0.75, 0.0, 0.1806], ["Ga", 0.5, 0.75, 0.1806], ["Ga", 0.75, 0.5, 0.1806], ["Sb", 0.125, 0.125, 0.1355], ["Sb", 0.375, 0.375, 0.1355], ["Sb", 0.125, 0.625, 0.1355], ["Sb", 0.375, 0.875, 0.1355], ["Sb", 0.625, 0.125, 0.1355], ["Sb", 0.875, 0.375, 0.1355], ["Sb", 0.625, 0.625, 0.1355], ["Sb", 0.875, 0.875, 0.1355], ["Ga", 0.9973, 0.0048, 0.0913], ["Ga", 0.2459, 0.2495, 0.0882], ["Ga", 0.9992, 0.5054, 0.0879], ["Ga", 0.2461, 0.7482, 0.0912], ["Ga", 0.4939, 0.0106, 0.0889], ["Ga", 0.7452, 0.2507, 0.0877], ["Ga", 0.5042, 0.4989, 0.09], ["Ga", 0.7499, 0.7474, 0.0889], ["Sb", 0.1178, 0.3727, 0.0424], ["Sb", 0.3644, 0.1276, 0.0379], ["Sb", 0.1116, 0.8699, 0.0478], ["Sb", 0.3742, 0.6228, 0.0475], ["Sb", 0.6199, 0.3772, 0.039], ["Sb", 0.8793, 0.129, 0.044], ["Sb", 0.6276, 0.886, 0.0472], ["Sb", 0.8717, 0.6261, 0.0386], ["Ga", 0.9722, 0.2717, 0.994], ["Ga", 0.2523, 0.9617, 0.0012], ["Ga", 0.9677, 0.786, 0.996], ["Ga", 0.2748, 0.4735, 0.0036], ["Ga", 0.468, 0.2809, 0.9927], ["Ga", 0.772, 0.9871, 0.0007], ["Ga", 0.4746, 0.781, 0.0103], ["Ga", 0.7792, 0.4677, 0.9941], ["Sc", 0.0918, 0.4245, 0.7039], ["O", 0.9426, 0.0832, 0.7984], ["O", 0.5194, 0.2236, 0.9445], ["O", 0.8385, 0.5065, 0.8806], ["Sc", 0.1379, 0.113, 0.9269], ["O", 0.7222, 0.2967, 0.8882], ["O", 0.8979, 0.279, 0.4953], ["O", 0.8213, 0.8075, 0.5852], ["O", 0.7325, 0.9625, 0.7369], ["O", 0.9512, 0.5438, 0.9368], ["O", 0.4559, 0.3982, 0.6816], ["O", 0.8804, 0.3708, 0.606], ["Sc", 0.7891, 0.9693, 0.6037], ["O", 0.5955, 0.3734, 0.8297], ["O", 0.8035, 0.7154, 0.7186], ["O", 0.6538, 0.7699, 0.783], ["O", 0.716, 0.1245, 0.4805], ["Sc", 0.7274, 0.711, 0.6175], ["Sc", 0.8718, 0.3868, 0.5413], ["O", 0.1737, 0.9727, 0.9536], ["O", 0.4126, 0.8535, 0.4615], ["Sc", 0.1044, 0.6028, 0.9315], ["B", 0.462, 0.1, 0.5324], ["B", 0.0632, 0.783, 0.5768], ["O", 0.7494, 0.7492, 0.8997], ["O", 0.945, 0.8782, 0.897], ["O", 0.6547, 0.0271, 0.5806], ["Sc", 0.8734, 0.465, 0.6556], ["Sc", 0.851, 0.6915, 0.5399], ["O", 0.5443, 0.1747, 0.5367], ["Sc", 0.2937, 0.689, 0.6831], ["O", 0.2333, 0.5424, 0.8868], ["Sc", 0.8119, 0.7701, 0.7802], ["B", 0.8535, 0.5248, 0.9205], ["Sc", 0.7194, 0.1303, 0.536], ["O", 0.8032, 0.4406, 0.7904], ["Sc", 0.6652, 0.1758, 0.9235], ["O", 0.4188, 0.9593, 0.8867], ["O", 0.3509, 0.5975, 0.634], ["Sc", 0.2729, 0.8455, 0.7689], ["O", 0.9608, 0.9569, 0.6786], ["O", 0.7335, 0.2326, 0.7804], ["Sc", 0.359, 0.8232, 0.8505], ["O", 0.2821, 0.7021, 0.8151], ["B", 0.8134, 0.65, 0.6871], ["Sc", 0.68, 0.2308, 0.8357], ["Sc", 0.0663, 0.2501, 0.5095], ["Sc", 0.3457, 0.5932, 0.7774], ["O", 0.3412, 0.7094, 0.7377], ["O", 0.0826, 0.8935, 0.5827], ["O", 0.5304, 0.5195, 0.914], ["O", 0.3569, 0.1572, 0.6848], ["O", 0.594, 0.2445, 0.6158], ["Sc", 0.2335, 0.0824, 0.8433], ["O", 0.0436, 0.2097, 0.9536], ["O", 0.1653, 0.5744, 0.6979], ["O", 0.1006, 0.0246, 0.877], ["O", 0.6503, 0.9228, 0.871], ["Sc", 0.6215, 0.7659, 0.8425], ["O", 0.2752, 0.937, 0.8188], ["Sc", 0.4119, 0.843, 0.9286], ["O", 0.3829, 0.1062, 0.5621], ["Sc", 0.427, 0.3813, 0.8176], ["O", 0.0681, 0.3381, 0.7582], ["O", 0.4845, 0.7181, 0.5443], ["Sc", 0.7998, 0.0892, 0.769], ["Sc", 0.1486, 0.3595, 0.8061], ["O", 0.0292, 0.9446, 0.4939], ["O", 0.2174, 0.0052, 0.6525], ["O", 0.0586, 0.6902, 0.8803], ["O", 0.1094, 0.1459, 0.4621], ["O", 0.6889, 0.0309, 0.8145], ["O", 0.8085, 0.0347, 0.8717], ["O", 0.7332, 0.5859, 0.669], ["O", 0.0345, 0.2324, 0.6522], ["O", 0.4214, 0.2562, 0.773], ["O", 0.8897, 0.5317, 0.5116], ["O", 0.7323, 0.2896, 0.5575], ["O", 0.6544, 0.4429, 0.7342], ["Sc", 0.5843, 0.9205, 0.7641], ["Sc", 0.9586, 0.9864, 0.8472], ["O", 0.721, 0.0393, 0.9515], ["O", 0.3719, 0.3859, 0.9721], ["Sc", 0.3744, 0.2908, 0.7138], ["O", 0.0111, 0.7487, 0.5435], ["O", 0.8503, 0.3455, 0.9795], ["O", 0.3683, 0.8164, 0.6528], ["O", 0.2686, 0.1599, 0.8969], ["O", 0.7474, 0.3527, 0.6699], ["Sc", 0.2815, 0.2409, 0.5605], ["O", 0.2235, 0.3241, 0.6981], ["O", 0.8837, 0.6635, 0.8153], ["Sc", 0.3629, 0.4818, 0.9191], ["O", 0.4968, 0.0721, 0.7823], ["O", 0.0224, 0.8557, 0.8173], ["Sc", 0.0939, 0.7865, 0.4931], ["B", 0.0212, 0.8567, 0.7773], ["O", 0.4981, 0.0023, 0.6434], ["Sc", 0.8984, 0.7432, 0.868], ["O", 0.3705, 0.8756, 0.9855], ["Sc", 0.0153, 0.0127, 0.5473], ["O", 0.0506, 0.6612, 0.4664], ["Sc", 0.6435, 0.5004, 0.7918], ["O", 0.7422, 0.7387, 0.5029], ["O", 0.1009, 0.1456, 0.5514], ["B", 0.437, 0.1585, 0.7933], ["Sc", 0.3888, 0.8377, 0.5225], ["O", 0.4794, 0.5194, 0.7901], ["O", 0.497, 0.7449, 0.8837], ["O", 0.5713, 0.7427, 0.6246], ["O", 0.0968, 0.1041, 0.7129], ["Sc", 0.834, 0.8815, 0.7012], ["O", 0.3927, 0.3633, 0.8761], ["O", 0.2386, 0.548, 0.9592], ["O", 0.8881, 0.186, 0.7291], ["Sc", 0.9408, 0.1232, 0.6779], ["Sc", 0.1619, 0.6123, 0.845], ["O", 0.2135, 0.2777, 0.6126], ["O", 0.5745, 0.1499, 0.8741], ["O", 0.461, 0.0104, 0.5079], ["Sc", 0.4201, 0.2112, 0.8938], ["Sc", 0.0714, 0.6419, 0.6548], ["O", 0.9263, 0.8678, 0.7556], ["O", 0.557, 0.4641, 0.6142], ["O", 0.5036, 0.9032, 0.7154], ["O", 0.3247, 0.8369, 0.5766], ["O", 0.2748, 0.9506, 0.7273], ["Sc", 0.9034, 0.5081, 0.8263], ["Sc", 0.5642, 0.3546, 0.5654], ["Sc", 0.0418, 0.1739, 0.7621], ["O", 0.8166, 0.1128, 0.6385], ["O", 0.2527, 0.7695, 0.4983], ["Sc", 0.115, 0.8561, 0.9138], ["O", 0.0446, 0.4735, 0.6446], ["O", 0.7321, 0.6126, 0.57], ["O", 0.236, 0.2786, 0.5046], ["O", 0.8624, 0.0491, 0.558], ["O", 0.28, 0.4498, 0.7964], ["O", 0.6527, 0.591, 0.8448], ["O", 0.4937, 0.8638, 0.8155], ["Sc", 0.6059, 0.6652, 0.921], ["Sc", 0.5266, 0.1081, 0.6017], ["Sc", 0.7567, 0.2563, 0.6199], ["O", 0.9065, 0.6498, 0.6632], ["Sc", 0.6128, 0.6304, 0.5264], ["O", 0.3938, 0.1569, 0.8319], ["Sc", 0.5656, 0.8695, 0.6626], ["O", 0.269, 0.8005, 0.9013], ["Sc", 0.1949, 0.1842, 0.6642], ["Sc", 0.2199, 0.8654, 0.6207], ["O", 0.8578, 0.8787, 0.9751], ["Sc", 0.0551, 0.3397, 0.6078], ["Sc", 0.6163, 0.4475, 0.6761], ["O", 0.0636, 0.4857, 0.8277], ["Sc", 0.7955, 0.3499, 0.7389], ["O", 0.0685, 0.7504, 0.9566], ["Sc", 0.6615, 0.4563, 0.8827], ["Sc", 0.4232, 0.7215, 0.6027], ["O", 0.1582, 0.7858, 0.6717], ["O", 0.732, 0.866, 0.6544], ["O", 0.6028, 0.627, 0.4655], ["O", 0.805, 0.8707, 0.8317], ["Sc", 0.1226, 0.9392, 0.7011], ["O", 0.0329, 0.3649, 0.5501], ["O", 0.4019, 0.3467, 0.5759], ["O", 0.529, 0.7488, 0.9604], ["O", 0.9215, 0.4334, 0.7093], ["B", 0.7377, 0.9678, 0.8464], ["Sc", 0.4031, 0.4399, 0.6262], ["O", 0.1086, 0.7121, 0.6027], ["Sc", 0.7884, 0.9124, 0.9177], ["O", 0.1548, 0.1932, 0.8099], ["Sc", 0.5216, 0.0106, 0.8449], ["Sc", 0.3727, 0.9928, 0.6839], ["O", 0.1139, 0.846, 0.7551], ["O", 0.7514, 0.5255, 0.9406], ["O", 0.5661, 0.468, 0.5171]]}, "definitions": "The barrier for holes is the channel's valence edge less the insulator's, and that for electrons is the insulator's conduction edge less the channel's. By our own rule, the glass's valence edge passes over one filled level for every 20 anions, which in oxides usually puts it 0.2 to 0.7 eV under the highest, and with nitrogen can put it further. Its conduction edge passes over up to as many empty levels that are spread over fewer than ten atoms.", "run_times": ["r²SCAN and HSE06 on the channel's crystal in our DFT code (8 atoms): 64 s on 16 vCPUs (AMD EPYC).", "melt, quench and vibrations of the glass with PET-MAD, 6 runs (105 atoms): 1,580 to 1,895 s each on 4 vCPUs (AMD EPYC).", "r²SCAN relaxation of the glass in our DFT code, 6 runs (105 atoms): 182 to 604 s each on 16 vCPUs (AMD EPYC, Intel Xeon).", "levels of the glass in our DFT code, once with HSE06 and twice with dielectric-dependent PBE0, 6 runs (105 atoms): 257 to 541 s each on 16 vCPUs (AMD EPYC, Intel Xeon).", "melt and quench of the insulator on the channel with PET-MAD, 10 runs (265 atoms): 1,085 to 3,326 s each on 16 vCPUs (AMD EPYC, Intel Xeon).", "r²SCAN relaxation of the stack in our DFT code, 10 runs (265 atoms): 311 to 919 s each on 16 vCPUs (AMD EPYC, Intel Xeon)."]}